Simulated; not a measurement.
{"formula": "Y3Ni2Ga9", "space_group": "Immm", "property": "plasma frequency and Fermi velocity", "method": {"name": "r²SCAN", "program": "The DFT code and BoltzTraP2 26.3.1", "known_error": "In our tests on 28 metals, its plasma frequencies missed the measured ones by 13% in the median and were mostly too high, most of all in the magnets Fe and FeSn, at 1.7 and 2.6 times the measured."}, "notes": ["BoltzTraP2 interpolated the bands from 372 irreducible k-points. The sums over the Fermi surface are at 300 K, without spin–orbit coupling. The plasma frequency is Drude's, unscreened. All electrons are taken to have one mean free path λ, which isn't calculated. Correlations that make electrons heavier are left out."], "structure": {"cell": {"a": 4.128, "b": 9.762, "c": 12.067}, "sites": [["Y", "2a", 0, 0, 0], ["Y", "4i", 0, 0, 0.3194], ["Ni", "4h", 0, 0.2222, 0.5], ["Ga", "2d", 0.5, 0, 0.5], ["Ga", "8l", 0, 0.2799, 0.1237], ["Ga", "8l", 0, 0.3691, 0.3381]], "relaxed_in": "r²SCAN", "starting_structure": "a calculated one from the Alexandria database"}, "values": {"plasma_frequency_eV": 4.01, "rms_fermi_velocity_1e5_m_per_s": 6.04, "resistivity_times_mean_free_path_1e-16_ohm_m2": 19.5, "lowest_plasma_frequency_eV": 2.73, "highest_plasma_frequency_eV": 4.61, "resistivity_times_mean_free_path_along_best_axis_1e-16_ohm_m2": 15.8, "resistivity_times_mean_free_path_along_worst_axis_1e-16_ohm_m2": 35.3}, "ground_state": {"method": "r²SCAN", "program": "dft", "energy_above_hull_meV_per_atom": 30, "magnetic_order": "none"}, "notes_on_the_results": {"notes": ["The plasma frequency is 4.61 eV along b, 4.41 along a and 2.73 along c, with a root mean square of 4.01. On their own k-mesh, these sums have 0.29 states per eV and atom at the Fermi level.", "The resistivity times λ is 15.8 × 10⁻¹⁶ Ω m² along b, 16.1 along a and 35.3 along c, with a harmonic mean of 19.5."]}, "run_times": {"this_property": ["r²SCAN single point with band energies, 5 runs (14 atoms, 192 k-points): from 10 s (bands at 60 k-points) to 31 s (bands at 320 k-points) on 16 vCPUs (AMD EPYC), summing to 1.8 min.", "BoltzTraP2, band interpolation and Boltzmann transport, 3 runs (14 atoms, 7 bands): from 4 s (60 irreducible k-points) to 5 s (372 irreducible k-points) on 4 vCPUs (AMD EPYC), summing to 14 s.", "Together these used 30 vCPU-minutes."]}}